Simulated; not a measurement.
{"formula": "CsYSe4", "space_group": "P4/nbm", "property": "effective masses", "method": {"name": "r²SCAN+rVV10 without spin–orbit coupling or phonons, as the bare bands' conductivity masses, averaged over each edge's carriers at 300 K", "program": "The DFT code and BoltzTraP2 26.3.1", "known_error": "In our tests against HSE06 with spin–orbit coupling, r²SCAN's mean masses were 8% off for the electrons of 12 semiconductors and 13% off for the holes of nine, which were mostly too light."}, "notes": ["A carrier's mass is the harmonic mean over directions.", "The distance to the next band is the least at one k-point, among the states within 0.1 eV of the edge.", "Values are capped at 50 mₑ. A heavier mass is only rough, and the interpolation's noise can make it far too light.", "Coordinates of k are in the reciprocal axes of the conventional cell."], "caution": "The crystal's structure or ground state is in some doubt; see the notes after the results.", "structure": {"origin_choice": 2, "cell": {"a": 6.27, "c": 8.908}, "sites": [["Cs", "2a", 0.25, 0.25, 0], ["Y", "2b", 0.25, 0.25, 0.5], ["Se", "8m", 0.1146, 0.8854, 0.309]], "relaxed_in": "r²SCAN+rVV10", "starting_structure": "a calculated one, made by putting other elements into a structure from the Materials Project or the Crystallography Open Database and relaxing it with the learned potential PET-OMat"}, "values": {"electron_mass_mₑ": 0.51, "electron_masses_by_direction_mₑ": {"in the ab plane": 0.36, "along c": 2.7}, "electron_density_of_states_mass_mₑ": 2.0, "effective_density_of_conduction_states_at_300_K_per_cm3": 7e+19, "conduction_bottom_at": "near k = (0.28, 0.28, 0.01)", "distance_to_the_next_conduction_band_eV": 0.31, "hole_mass_mₑ": 0.46, "hole_masses_by_direction_mₑ": {"in the ab plane": 0.31, "along c": "over 50"}, "hole_density_of_states_mass_mₑ": 1.1, "effective_density_of_valence_states_at_300_K_per_cm3": 3e+19, "valence_top_at": "Γ", "distance_to_the_next_valence_band_eV": 0.72}, "ground_state": {"method": "r²SCAN+rVV10", "program": "dft", "energy_above_hull_meV_per_atom": 0, "magnetic_order": "none"}, "notes_on_the_results": {"notes": ["Holes, whose edge lies at Γ: 0.31 mₑ in the ab plane and 150 along c, with a harmonic mean of 0.46. Their density-of-states mass, with all bands and valleys, is 1.12 mₑ. At the edge's own wavevector, the next band lies 0.81 eV lower. Among the states within 0.1 eV of the edge, that vertical distance falls to about 0.72 eV.", "The remaining notes are on the crystal's structure and ground state.", "At its size, the gap in r²SCAN+rVV10 is typically 20 to 40% too narrow, by our tests, and can be under half the real one."]}, "run_times": {"this_property": ["r²SCAN+rVV10 single point with band energies, 2 runs (12 atoms, 64 k-points): 8 s (bands at 2 k-points) and 11 s (bands at 24 k-points) on 4 vCPUs (AMD EPYC).", "r²SCAN+rVV10 single point with band energies, 5 runs (12 atoms, 64 k-points): from 13 s (bands at 145 k-points) to 38 s (bands at 242 k-points) on 16 vCPUs, summing to 1.8 min.", "BoltzTraP2, band interpolation and Boltzmann transport (12 atoms, 5 bands, 619 irreducible k-points): 9 s on 4 vCPUs (Intel Xeon).", "Together these used 31 vCPU-minutes."]}}